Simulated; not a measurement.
{"material": "amorphous Sn₆₃In₂₉Ga₈ oxide", "nominal_atomic_percent": {"Ga": 2.84, "In": 10.3, "O": 64.48, "Sn": 22.38}, "how_its_cells_were_made": "The learned potential PET-MAD-S 1.6 cooled 6 melts of about 101 atoms (starting temperature 3400 to 4000 K) at 74 to 240 K/ps, with its pressure corrected to DFT's, to 45% of their starting temperature, and then to 300 K in a few ps. VASP, in r²SCAN+rVV10 without spin, then relaxed each glass's atoms and volume at 0 K. Springs kept the hot anions from pairing. So fast a quench leaves more disorder than a real glass has, and the composition may really crystallise or unmix.", "cell": "Number 3 of 6. One cell's values scatter about the glass's.", "atoms_in_the_cell": {"Ga": 3, "In": 9, "O": 62, "Sn": 22}, "structure": {"method": "A learned potential's quench, last relaxed in r²SCAN+rVV10 by our DFT code.", "cubic_cell_side_angstrom": 10.67, "positions_angstrom": {"Ga": [[5.48, 6.95, 0.38], [10.21, 3.38, 1.86], [8.74, 5.61, 3.39]], "In": [[7.55, 8.55, 8.91], [2.56, 1.41, 2.84], [10.59, 7.28, 1.65], [5.78, 8.1, 5.23], [9.03, 0.48, 0.1], [5.54, 0.78, 7.29], [5.35, 0.49, 0.09], [10.15, 0.07, 3.06], [3.44, 3.37, 6.98]], "O": [[2.36, 5.9, 2.85], [0.1, 3.01, 3.69], [0.73, 8.17, 3.55], [7.85, 4.26, 6.49], [9.16, 2.12, 9.56], [4.06, 4.89, 5.67], [1.32, 6.0, 5.38], [7.32, 3.84, 9.07], [2.73, 3.43, 2.96], [2.15, 6.25, 7.95], [1.17, 0.55, 4.29], [3.96, 7.31, 4.53], [4.62, 7.65, 7.08], [5.53, 4.05, 3.21], [7.9, 4.06, 3.88], [6.2, 2.47, 0.76], [7.6, 6.5, 8.58], [3.76, 10.3, 7.22], [8.59, 9.49, 3.82], [1.18, 0.4, 1.67], [4.14, 7.16, 9.79], [0.68, 0.63, 9.6], [5.87, 9.8, 8.85], [2.16, 3.49, 8.71], [9.63, 9.44, 1.34], [8.58, 4.19, 1.26], [10.03, 9.49, 6.23], [4.52, 6.82, 1.93], [9.56, 6.95, 10.44], [1.91, 8.48, 6.18], [1.83, 8.24, 1.21], [1.42, 5.94, 10.53], [7.55, 8.41, 6.6], [10.27, 2.65, 7.31], [7.66, 0.96, 7.2], [9.27, 1.13, 4.93], [3.54, 10.0, 10.18], [3.78, 1.15, 4.77], [5.06, 1.8, 9.12], [7.18, 10.6, 0.97], [6.37, 5.35, 0.21], [10.49, 5.31, 2.69], [1.13, 8.68, 9.13], [6.71, 1.49, 3.69], [6.06, 10.25, 5.5], [3.32, 9.66, 3.68], [6.84, 8.13, 0.25], [0.79, 3.11, 0.61], [9.14, 1.72, 1.94], [9.98, 4.71, 9.06], [9.1, 9.87, 9.03], [9.25, 6.5, 4.96], [5.98, 8.98, 3.16], [3.91, 4.27, 0.4], [4.54, 4.6, 8.47], [5.41, 2.73, 6.41], [4.33, 0.73, 1.91], [1.29, 0.62, 6.86], [6.6, 6.18, 5.33], [1.8, 3.27, 5.64], [8.44, 7.03, 2.28], [10.06, 7.05, 7.31]], "Sn": [[0.16, 10.07, 8.01], [2.86, 7.87, 2.92], [2.59, 10.31, 5.54], [0.14, 7.7, 5.42], [4.1, 8.83, 8.61], [7.31, 2.81, 2.36], [5.55, 3.62, 9.93], [3.11, 6.61, 6.2], [1.36, 4.55, 4.01], [6.09, 4.22, 5.19], [0.3, 1.96, 5.55], [8.17, 10.27, 5.65], [7.66, 8.89, 2.02], [8.16, 6.32, 6.66], [0.33, 6.59, 9.0], [1.66, 9.93, 0.14], [0.39, 2.87, 9.37], [3.99, 4.86, 2.3], [3.01, 5.32, 9.55], [8.31, 5.3, 10.19], [8.34, 2.76, 7.77], [5.24, 0.19, 3.64]]}}, "density": {"method": "The volume that VASP's r²SCAN+rVV10 gave after the learned potential's quench.", "known_error": "It was 4% from the measured density (root mean square) in 45 oxide glasses and dense films.", "g_per_cm3": 6.62}, "thermal_conductivity": {"method": "Calculated by the harmonic theory of Allen and Feldman, in r²SCAN+rVV10 without spin, by our plane-wave PAW DFT code. That relaxed the cell's atoms again at its volume, to 0.003 eV/Å, and found its force constants by perturbation theory, at 500 eV and Γ. They were interpolated to 4×4×4 wavevectors, with the long-ranged forces of the Born charges. A mode's diffusivity sums its couplings to the others by the heat flux, and we gave that sum's delta function a Gaussian's standard deviation of 1.1 meV, which is four spacings of the lower half of the modes. The modes have Bose–Einstein statistics, and the structure is frozen at every temperature. Anharmonicity, the long free paths of sound waves, any electrons' heat and a film's interfaces are left out.", "known_error": "It usually reads low, and it failed its check on films. For about 55 bulk oxide glasses at room temperature, it gave a median 0.8 of the measured value, and 0.65 to 1.1 for eight in ten. About a quarter of those were measured as diffusivities, which we multiplied by our own heat capacities. For 19 oxide and nitride films the median was 0.8 too, but that range was 0.5 to 1.6, and it predicted the changes between one laboratory's films no better than assuming none. In–Zn and In–Ga–Zn oxides read 0.45 to 0.75, and no oxide of Hf or Zr could be checked. Other temperatures are nearly unchecked, and the cold values can be much lower still, as Si₃N₄'s was at 100 K.", "at_300_k_w_per_m_k": 0.82, "along_x_y_and_z_at_300_k_w_per_m_k": [0.828, 0.8, 0.833], "by_temperature_w_per_m_k": {"100 K": 0.446, "150 K": 0.594, "200 K": 0.697, "250 K": 0.769, "300 K": 0.82, "400 K": 0.883, "500 K": 0.918, "600 K": 0.939}}, "dielectric_response": {"method": "Perturbation theory in r²SCAN+rVV10 by our DFT code, on a shifted 2×2×2 mesh, with the ions' part from the harmonic modes at Γ. One soft mode can dominate that part in a cell.", "known_error": "These weren't themselves checked against measurements. In 356 oxide cells both constants were a median 2% above those of a method in VASP, whose static constant erred by about 25% against measured oxides. That one was 1.6 to 1.8 times too high for five of nine films with much La or Zr, and only 0.4 to 0.6 of the four highest measured constants, those of Nb₂O₅, SrTa₂O₆, LaLuO₃ and a bismuth borate.", "electronic_dielectric_constant": 4.31, "static_dielectric_constant": 13.8, "mean_born_charges_e": {"Ga": 3.01, "In": 3.41, "O": -2.1, "Sn": 4.1}}, "notes_on_the_results": {"remarks": ["1 of the 6 melts showed Bragg peaks at first, and ended amorphous only when cooled again, faster."]}, "run_times": ["r²SCAN+rVV10 relaxation, perturbation theory with a field and Allen–Feldman sums in our DFT code (96 atoms): 663 s on 16 vCPUs (AMD EPYC)."]}